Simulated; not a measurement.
{"title": "Mn dissolved in Ru₂Al₃", "series": ["Guests in Ru₂Al₃, on the Al site", "Guests in Ru₂Al₃, on the Ru site", "Mn in intermetallic compounds, on a host atom's site"], "method": "Plane-wave PAW DFT in our DFT code, in a neutral periodic cell of the ideal crystal, of fixed size, at 0 K, with no zero-point energy or spin–orbit coupling. The learned potential PET-MAD-S 1.6 proposed starting structures, and gives none of the values. r²SCAN relaxed them with quicker settings: a 2×2×2 k-mesh, a smearing of 0.2 eV, coarser grids, larger cores for a host's late metals, and plane waves that fade out around 390 eV. r²SCAN's energies are single points at those structures, on a 5×5×5 mesh (interpolated from a coarser one) with that cutoff at 510 eV and a search for lower electronic and magnetic states, and are extrapolated from a smearing of 0.1 eV to none. PBEsol, RPBE and optB86b-vdW gave single points on the coarse mesh, with spin only where r²SCAN has moments and with those structures stretched to each one's own lattice, and take r²SCAN's correction for the mesh.", "definitions": "A solution energy is that of putting one guest atom in the crystal, and is positive where that costs energy. The guest comes from face-centred cubic Mn (not the measured α phase), begun antiferromagnetic, whose atoms' moments, in μB, are 3.7 in r²SCAN, 0.8 in PBEsol, 2.1 in RPBE and 1.3 in optB86b-vdW. A removed host atom goes to a reservoir at either of two limits. Each is where the host meets that pure element (hexagonal close-packed Ru; face-centred cubic Al) or, if that comes first, where the other element's vacancies cost nothing. Each method has its own limits, which are named as in r²SCAN. These are outer bounds, which ignore antisites, the host's other compounds and any that the guest would form. A relaxation volume is by how much the defect would swell the crystal at a fixed shape (which the bulk modulus also assumes), from the cell's pressure. The strain energy is roughly what that swelling would take off the solution energy, and hasn't been taken off. A route's highest saddle includes the making of any vacancy, and so is its activation energy in equilibrium, along its easiest direction. Routes and sites that aren't listed aren't compared, and may be lower.", "known_errors": "These solution energies haven't been checked against measurements. In compounds, activation energies were on average 51% off the measured ones, and 9 of 10 were too high. That misses our mark for the values. In tests, a final mesh 1.6 times as dense moved 9 solution energies by 0.03 eV on average (0.9% of their size, and 0.06 eV at most). Cells of twice the size moved 15 solution energies by 0.05 eV on average (1.4% of their size, and 0.19 eV at most). VASP in our DFT code's place moved 9 solution energies by 0.01 eV on average (0.3% of their size, and 0.03 eV at most).", "doubts": ["Some of these results are doubtful; see the notes after them."], "host": {"name": "Ru₂Al₃", "structure": "Os₂Al₃ type", "space_group": "I4/mmm (139)", "r²SCAN lattice constants, Å": [3.077, 3.077, 14.287], "r²SCAN bulk modulus, GPa": 194, "supercell": "125 sites, at least 13.01 Å from their images", "formation energy, eV per atom": {"r²SCAN": -0.77, "PBEsol": -0.67, "RPBE": -0.67, "optB86b-vdW": -0.67}, "r²SCAN mean Bader charges, e": {"Ru": -2.96, "Al": 1.98}, "r²SCAN chemical potentials, in eV from the pure elements'": {"Ru-rich": {"Ru": 0.0, "Al": -1.28}, "Al-rich": {"Ru": -1.92, "Al": 0.0}}}, "sites": {"on the Ru site": {"solution energy, eV": {"against pure Ru": {"r²SCAN": 0.87, "PBEsol": 1.15, "RPBE": 0.96, "optB86b-vdW": 1.13}, "Ru-rich": {"r²SCAN": 0.87, "PBEsol": 1.15, "RPBE": 0.96, "optB86b-vdW": 1.13}, "Al-rich": {"r²SCAN": -1.05, "PBEsol": -0.53, "RPBE": -0.72, "optB86b-vdW": -0.54}}, "agreement": "r²SCAN, PBEsol, RPBE and optB86b-vdW put its value against pure Ru from 0.87 to 1.15 eV, a spread of 32% of r²SCAN's value.", "in r²SCAN": {"guest's nearest atoms' distances, Å": {"Al": [2.63, 2.63, 2.63, 2.63, 2.68, 2.68, 2.68, 2.69, 3.06], "Ru": [2.76, 3.01, 3.01, 3.01, 3.01]}, "guest's Bader charge, e": -0.19, "guest's Bader volume, Å³": 14.7, "guest's moment, μB": 3.25, "relaxation volume, Å³": 1.8, "those distances in the perfect crystal, Å": {"Al": [2.51, 2.51, 2.51, 2.51, 2.65, 2.65, 2.65, 2.65, 2.86], "Ru": [3.02, 3.08, 3.08, 3.08, 3.08]}, "guest's distance from the site, Å": 0.14, "largest move of a host atom, Å": 0.12, "strain energy of the fixed cell, eV": 0.0, "atoms around the guest (x y z from it, Å)": "Al 1.56 1.56 1.44; Al 1.56 -1.56 1.44; Al -1.56 -1.56 1.44; Al -1.56 1.56 1.44; Al 1.61 1.61 -1.42; Al -1.61 1.61 -1.42; Al 1.61 -1.61 -1.42; Al -1.61 -1.61 -1.42; Ru 0.00 0.00 -2.76; Ru 3.00 0.00 0.14; Ru 0.00 3.00 0.14; Ru -3.00 0.00 0.14; Ru 0.00 -3.00 0.14; Al 0.00 0.00 3.06"}}, "on the Al site": {"solution energy, eV": {"against pure Al": {"r²SCAN": 1.03, "PBEsol": 1.3, "RPBE": 1.07, "optB86b-vdW": 1.22}, "Ru-rich": {"r²SCAN": -0.25, "PBEsol": 0.19, "RPBE": -0.05, "optB86b-vdW": 0.11}, "Al-rich": {"r²SCAN": 1.03, "PBEsol": 1.3, "RPBE": 1.07, "optB86b-vdW": 1.22}}, "agreement": "r²SCAN, PBEsol, RPBE and optB86b-vdW put its value against pure Al from 1.03 to 1.30 eV, a spread of 26% of r²SCAN's value.", "in r²SCAN": {"guest's nearest atoms' distances, Å": {"Ru": [2.64, 2.64, 2.64, 2.64, 2.65, 2.65, 2.65, 2.65], "Al": [2.77, 2.77, 3.06, 3.07, 3.07, 3.07]}, "guest's Bader charge, e": 0.71, "guest's Bader volume, Å³": 10.4, "guest's moment, μB": 3.32, "relaxation volume, Å³": 0.2, "those distances in the perfect crystal, Å": {"Ru": [2.65, 2.65, 2.65, 2.65, 2.65, 2.65, 2.65, 2.65], "Al": [2.77, 2.77, 3.08, 3.08, 3.08, 3.08]}, "guest's distance from the site, Å": 0.0, "largest move of a host atom, Å": 0.01, "strain energy of the fixed cell, eV": 0.0, "atoms around the guest (x y z from it, Å)": "Ru -1.53 -1.53 1.51; Ru 1.54 -1.53 1.51; Ru -1.53 -1.53 -1.51; Ru -1.54 1.54 1.51; Ru 1.54 -1.53 -1.51; Ru 1.54 1.54 1.51; Ru 1.54 1.54 -1.51; Ru -1.54 1.54 -1.51; Al 0.00 0.00 2.77; Al 0.00 0.00 -2.77; Al -3.06 0.00 0.00; Al 0.00 -3.07 0.00; Al 3.07 0.00 0.00; Al 0.00 3.07 0.00", "each Wyckoff site's energy over the lowest, with the quicker settings, eV": [["2a", 0.0], ["4e", 0.19]]}}}, "compared": {"Ru-rich": {"lowest of these sites": {"r²SCAN": "Al site", "PBEsol": "Al site", "RPBE": "Al site", "optB86b-vdW": "Al site"}, "each route's highest saddle over the guest on its lowest site, eV": {"by Ru vacancies": {"r²SCAN": 6.99, "PBEsol": 6.58, "RPBE": 6.31, "optB86b-vdW": 6.47}, "by Al vacancies": {"r²SCAN": 2.91, "PBEsol": 2.87, "RPBE": 2.55, "optB86b-vdW": 2.67}}, "lowest of these routes": {"r²SCAN": "by Al vacancies", "PBEsol": "by Al vacancies", "RPBE": "by Al vacancies", "optB86b-vdW": "by Al vacancies"}}, "Al-rich": {"lowest of these sites": {"r²SCAN": "Ru site", "PBEsol": "Ru site", "RPBE": "Ru site", "optB86b-vdW": "Ru site"}, "each route's highest saddle over the guest on its lowest site, eV": {"by Ru vacancies": {"PBEsol": 3.94, "RPBE": 3.61, "optB86b-vdW": 3.77}, "by Al vacancies": {"r²SCAN": 6.26, "PBEsol": 5.82, "RPBE": 5.47, "optB86b-vdW": 5.55}}, "lowest of these routes": {"r²SCAN": "by Ru vacancies", "PBEsol": "by Ru vacancies", "RPBE": "by Ru vacancies", "optB86b-vdW": "by Ru vacancies"}}}, "notes_on_the_results": {"doubts": ["The route by Ru vacancies has doubts, which its own record lists.", "The route by Al vacancies has doubts, which its own record lists."]}, "run_times": ["r²SCAN relaxation of the perfect supercell, in our DFT code (125 atoms): 48 s on 16 vCPUs (AMD EPYC).", "r²SCAN single points at the full cutoff, on the fine mesh with a search for lower electronic states, and on the coarse mesh, in our DFT code, 3 runs (125 atoms): 28 to 32 s each on one H100.", "single points in PBEsol, RPBE, optB86b-vdW, in our DFT code, 3 runs (125 atoms): 14 to 25 s each on one H100.", "relaxations of a reference crystal or molecule in each functional, in our DFT code, 8 runs (1 to 5 atoms): 6 to 80 s each on 8 vCPUs (AMD EPYC, AMD EPYC 9755, Intel Xeon).", "a search for single sites' forms with the learned potential PET-MAD-S 1.6, which only proposes structures, 2 runs (125 atoms): 119 to 218 s each on 4 vCPUs (AMD EPYC).", "r²SCAN relaxations of one site, in our DFT code, 2 runs (125 atoms): 179 to 204 s each on 8 vCPUs (AMD EPYC, AMD EPYC 9755)."]}